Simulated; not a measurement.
{"formula": "Hf7ZrO16", "space_group": "P-1", "property": "surface energy and band edges", "of": {"face": "(1 0 0)", "termination": "2 O, with 2 O at 0.16 Å and Hf2O2 at 0.29 Å beneath it as cut"}, "method": {"name": "r²SCAN on a slab", "program": "dft", "known_error": "In our r²SCAN tests on ten faces, ionisation energies were 0.8 eV too low on average and up to 1.7 (MgO and ZnO), and seven faces' affinities 0.4 eV off on average and up to 1.2; the surface energy is untested."}, "notes": ["The cut breaks 15.9 Hf–O (2.04 to 2.25 Å) bonds per nm², for the two new faces together.", "The slab is bare and stoichiometric. A learned potential (PET-OMat) chose its cut and starting positions, from which r²SCAN relaxed it, with its middle held. A reconstruction may have been missed.", "The values leave out spin–orbit coupling.", "The remaining notes are on the crystal's structure and ground state.", "The gap in r²SCAN is typically 20 to 30% too narrow, by our tests."], "structure": {"cell": {"a": 8.501, "b": 8.502, "c": 9.49, "alpha": 110.88, "beta": 108.04, "gamma": 104.81}, "sites": [["Hf", "2i", 0.1248, 0.1172, 0.284], ["Hf", "2i", 0.1249, 0.6171, 0.784], ["Hf", "2i", 0.1667, 0.4087, 0.0337], ["Hf", "2i", 0.166, 0.9085, 0.5341], ["Hf", "2i", 0.3331, 0.091, 0.9659], ["Hf", "2i", 0.3327, 0.59, 0.4655], ["Hf", "2i", 0.375, 0.3833, 0.7161], ["Zr", "2i", 0.3758, 0.8832, 0.2169], ["O", "2i", 0.0886, 0.1317, 0.887], ["O", "2i", 0.0887, 0.6315, 0.387], ["O", "2i", 0.1094, 0.6458, 0.0139], ["O", "2i", 0.1103, 0.1475, 0.5154], ["O", "2i", 0.1317, 0.345, 0.2349], ["O", "2i", 0.1318, 0.8452, 0.7348], ["O", "2i", 0.2442, 0.9525, 0.3635], ["O", "2i", 0.2447, 0.4518, 0.8629], ["O", "2i", 0.2551, 0.0494, 0.1371], ["O", "2i", 0.2552, 0.5479, 0.637], ["O", "2i", 0.3667, 0.1546, 0.7648], ["O", "2i", 0.3678, 0.6529, 0.2649], ["O", "2i", 0.3896, 0.3528, 0.4847], ["O", "2i", 0.3895, 0.8528, 0.9837], ["O", "2i", 0.4098, 0.8668, 0.612], ["O", "2i", 0.4113, 0.368, 0.1122]], "relaxed_in": "r²SCAN", "starting_structure": "an ordered model of a disordered alloy, made by putting other elements into a structure from the Materials Project or the Crystallography Open Database and relaxing it with the learned potential PET-OMat", "slab": {"atoms": 144, "thickness_A": 22.1, "surface_cell": {"a": 8.5, "b": 9.49, "gamma": 110.9}}}, "values": {"surface_energy_J_per_m2": 1.71, "ionisation_energy_eV": 6.34, "electron_affinity_eV": 1.85, "gap_at_face_eV": 4.5, "tensile_surface_stress_averaged_over_directions_N_per_m": -0.1, "outer_atoms_move_out_from_slab_middle_A": {"O": 0.02}}, "ground_state": {"method": "r²SCAN", "program": "dft", "energy_above_hull_meV_per_atom": 0, "magnetic_order": "none"}, "notes_on_the_results": {"notes": ["A calculation of the band edges in HSE06 failed.", "Another cut of this face gives 1.69 J/m²."]}, "run_times": {"this_property": ["The learned potential PET-OMat, first guess at the structure, which DFT may not use (48 atoms): 8 s on 4 vCPUs (Intel Xeon).", "The learned potential PET-OMat, screening and relaxations of candidate slabs, 4 runs: from 1.8 min (at most 128 atoms, 1 face) to 7.6 min (at most 200 atoms, 7 faces) on 16 vCPUs (AMD EPYC), summing to 18 min.", "r²SCAN relaxation in a fixed cell, 9 runs (4 k-points, cell with vacuum): from 93 s (96 atoms, 8 steps) to 11 min (288 atoms, 6 steps) on 16 vCPUs (AMD EPYC), summing to 31 min.", "r²SCAN relaxation in a fixed cell (96 atoms, 4 k-points, cell with vacuum, 7 steps): 5 s on one H100 GPU.", "r²SCAN single point, 17 runs: from 25 s (48 atoms, 32 k-points) to 7.2 min (144 atoms, 9 k-points, cell with vacuum) on 16 vCPUs, summing to 36 min.", "r²SCAN single point, 2 runs (48 atoms, 36 k-points): 47 to 67 s each on 4 vCPUs.", "r²SCAN single point with band energies, 7 runs: from 13 s (48 atoms, 12 k-points, bands at 1 k-point) to 16 min (288 atoms, 4 k-points, bands at 14 k-points, cell with vacuum) on 16 vCPUs (AMD EPYC), summing to 38 min.", "HSE06 single point with band energies (48 atoms, 12 k-points, bands at 3 k-points): 66 s on 32 vCPUs (AMD EPYC).", "HSE06 single point, 2 runs (96 atoms, 4 k-points, cell with vacuum): 58 to 59 min each on 32 vCPUs (AMD EPYC).", "HSE06 single point, unfinished, 2 runs (96 atoms, 4 k-points, cell with vacuum): 5.4 h each on 32 vCPUs (AMD EPYC).", "Together these used 439 vCPU-hours and 5 s of an H100.", "These runs were for 5 cuts of its faces together."]}}